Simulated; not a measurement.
{"formula": "TiNi2Ga2", "space_group": "Pmmn", "property": "electric field gradients and quadrupole couplings", "method": {"name": "r²SCAN", "program": "our DFT code", "known_error": "In our tests on 74 crystals, 83 quadrupole couplings of various elements lay typically 10% from the measured ones, and within 25% four times in five, though small ones can be far off."}, "notes": ["The gradients are for atoms at rest. Vzz is the tensor's principal value of largest size. A coupling is the size of eQVzz/h, for the isotope's tabulated quadrupole moment Q (Stone, IAEA, INDC(NDS)-0833, 2021). A site's number counts its element's sites in the structure's order."], "caution": "Some of these results are doubtful; see the notes after them.", "structure": {"origin_choice": 2, "cell": {"a": 4.034, "b": 4.06, "c": 8.547}, "sites": [["Ti", "2a", 0.25, 0.25, 0.1791], ["Ni", "2b", 0.25, 0.75, 0.3315], ["Ni", "2b", 0.25, 0.75, 0.9993], ["Ga", "2a", 0.25, 0.25, 0.5067], ["Ga", "2a", 0.25, 0.25, 0.8288]], "relaxed_in": "r²SCAN", "starting_structure": "a calculated one from the Alexandria database"}, "values": {"sites": {"Ti": {"Vzz_1e21_V_per_m2": -3.84, "asymmetry": 0.63, "isotope": "49Ti", "quadrupole_coupling_size_MHz": 23.0, "highest_NQR_line_MHz": 4.72}, "Ni1": {"Vzz_1e21_V_per_m2": 4.2, "asymmetry": 0.4, "isotope": "61Ni", "quadrupole_coupling_size_MHz": 16.4, "highest_NQR_line_MHz": 8.44}, "Ni2": {"Vzz_1e21_V_per_m2": -0.61, "asymmetry": 0.31, "isotope": "61Ni", "quadrupole_coupling_size_MHz": 2.37, "highest_NQR_line_MHz": 1.2}, "Ga1": {"Vzz_1e21_V_per_m2": -4.4, "asymmetry": 0.98, "isotope": "69Ga", "quadrupole_coupling_size_MHz": 18.2, "highest_NQR_line_MHz": 10.5}, "Ga2": {"Vzz_1e21_V_per_m2": -5.93, "asymmetry": 0.06, "Vzz_axis": "along a", "isotope": "69Ga", "quadrupole_coupling_size_MHz": 24.5, "highest_NQR_line_MHz": 12.3}}}, "ground_state": {"method": "r²SCAN", "program": "our DFT code", "energy_above_hull_meV_per_atom": 65, "magnetic_order": "none"}, "notes_on_the_results": {"notes": ["By Löwdin's projections, Ga1's p orbital along the axis of Vzz holds 0.85 electrons, and the two across it 0.71 each on average; Ga2's p orbital along the axis of Vzz holds 1.01 electrons, and the two across it 0.87 each on average. These counts move charge from anions to cations, so they compare only between sites with like neighbours, and to about 0.03 electron. In our tests an imbalance of under 0.2 electron followed the gradient poorly.", "The gradient at Ni1 and Ni2 is less sure than the known error says. In our repeats of gradients over 0.3 × 10²¹ V/m² that passed our other checks, our DFT code's and VASP's sizes differed by over a quarter at 17 of 48 sites of Ni and 12 of 44 of Ir, against 4% of all others.", "At Ti, Ni1 and Ni2, a coarser mesh of k-points may change the gradient by up to a quarter, or by 0.04 × 10²¹ V/m² where it is small.", "Where the asymmetry is near 1, Vzz's sign and axis say little."]}, "run_times": {"this_property": ["Our DFT code, r²SCAN single point with electric field gradients, 2 runs (10 atoms): 21 s (1,280 k-points) and 23 s (2,744 k-points) on 16 vCPUs.", "Our DFT code, r²SCAN single point (10 atoms, 576 k-points): 49 s on 4 vCPUs (AMD EPYC).", "Together these used 15 vCPU-minutes."]}}